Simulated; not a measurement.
{"formula": "ZrMo2O8", "space_group": "P-3m1", "property": "infrared spectrum", "method": {"name": "r²SCAN+rVV10, from the harmonic vibrations at Γ and the Born charges, with the response to a field in r²SCAN", "program": "dft", "known_error": "In our tests of r²SCAN on 200 measured infrared and Raman lines of 41 crystals, half of the frequencies were within 1.6% and nine in ten within 7%, soft ones worst, but no intensity was compared with a measurement."}, "notes": ["By symmetry, the optical modes are 4A1g + 5Eg, seen in Raman spectra alone; 4A2u + 5Eu, seen in infrared spectra alone; and A1u + A2g, seen in neither.", "The lines are at their harmonic, transverse frequencies. Stability away from Γ wasn't calculated. Only some are described one by one, mostly the strongest. Intensities are areas, averaged over directions and for a mole of the formula as it's written. A relative one has the largest as 100, and is null where symmetry forbids the line. Brackets give the direction of the field that is absorbed. Only the main shares of the kinetic energy are given. A line with no motion named may still stretch bonds.", "The remaining notes are on the crystal's structure and ground state.", "In a wide-gap oxide of Ti, V, Nb, Ta, Mo or W, the gap in r²SCAN+rVV10 is typically 0 to 15% below the measured edge of absorption, by our tests."], "caution": "Some of these results are doubtful; see the notes after them.", "values": {"infrared_active_lines": 9, "strongest_line_cm-1": 752, "its_intensity_km_per_mol": 9644, "total_intensity_km_per_mol": 15355, "highest_polar_longitudinal_frequency_cm-1": 1017, "lines": [{"frequency_cm-1": 19, "symmetry": "Eg", "relative_intensity": null, "raman_active": true, "kinetic_energy": "O 88%", "motion": "turns MoO₄ groups"}, {"frequency_cm-1": 216, "symmetry": "Eu (⊥ c)", "relative_intensity": 24, "raman_active": false, "kinetic_energy": "Zr 62%, O 37%"}, {"frequency_cm-1": 310, "symmetry": "A2u (∥ c)", "relative_intensity": 6, "raman_active": false, "kinetic_energy": "O 74%, Zr 23%", "motion": "bends MoO₄ groups"}, {"frequency_cm-1": 350, "symmetry": "Eu (⊥ c)", "relative_intensity": 5, "raman_active": false, "kinetic_energy": "O 71%, Mo 18%", "motion": "bends MoO₄ groups"}, {"frequency_cm-1": 752, "symmetry": "Eu (⊥ c)", "relative_intensity": 100, "raman_active": false, "kinetic_energy": "O 78%, Mo 21%", "motion": "stretches Mo–O antisymmetrically"}, {"frequency_cm-1": 887, "symmetry": "A2u (∥ c)", "relative_intensity": 23, "raman_active": false, "kinetic_energy": "O 88%", "motion": "stretches Mo–O"}, {"frequency_cm-1": 1017, "symmetry": "A1g", "relative_intensity": null, "raman_active": true, "kinetic_energy": "O 100%", "motion": "stretches Mo–O symmetrically"}], "all_absorbing_lines_cm-1": [138, 216, 238, 289, 310, 350, 752, 887, 1002], "their_relative_intensities": [1, 24, 1, 0, 6, 5, 100, 23, 1]}, "structure": {"cell": {"a": 5.923, "c": 5.526}, "sites": [["Zr", "1a", 0, 0, 0], ["Mo", "2d", "1/3", "2/3", 0.3111], ["O", "2d", "1/3", "2/3", 0.6189], ["O", "6i", 0.1677, 0.8323, 0.2109]], "relaxed_in": "r²SCAN+rVV10", "starting_structure": "a calculated one from the Materials Project"}, "ground_state": {"method": "r²SCAN+rVV10", "program": "dft", "energy_above_hull_meV_per_atom": 33, "magnetic_order": "none"}, "notes_on_the_results": {"notes": ["The Born charges, as means over directions and each element's atoms, are 7.43 for Zr, 4.65 for Mo and −2.09 for O.", "The lowest vibration at Γ, at 19 cm⁻¹, is too near zero to tell whether the crystal would distort.", "The remaining notes are on the crystal's structure and ground state.", "The crystal lies 33 meV per atom above another structure of this formula, a measured one (COD 1540280) in space group C2/c."]}, "run_times": {"this_property": ["r²SCAN+rVV10 finite-difference Γ-point phonons with their ground state (11 atoms, 4×4×4 k-mesh): 3.0 min on 16 vCPUs (AMD EPYC).", "r²SCAN DFPT permittivity and Born charges with their ground state (11 atoms, 4×4×4 k-mesh, 4×4×4 k-mesh for the field's response in a reduced basis): 53 s on 16 vCPUs (Intel Xeon).", "Together these used 62 vCPU-minutes."]}}